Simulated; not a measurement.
{"material": "amorphous SiO₂/largely crystalline HfO₂ with an oxide layer of 50% Ge and 50% Mo", "family": "dipole layers between amorphous silica and largely crystalline hafnia", "design": {"dopant": "Mo", "codopant": "Ge", "share": 50}, "added_cations_1e14_per_cm2": {"Ge": 3.63, "Mo": 3.63}, "method": "Learned potentials made this structure. NEP89 quenched the two films, and PET-MAD relaxed them, and then, with every mass set to 25 u, melted the middle of the stack at 5000 K, held it at 3200 K for 4.5 ps, cooled it to 1400 K in 9 ps and then to 100 K, and relaxed it. r²SCAN at 500 eV (PAW, Γ point, dipole correction) then relaxed it for up to 12 steps, towards 0.12 eV/Å. Atoms tagged 0 stayed where the potentials put them, and those tagged 2 moved as one body. The undoped stacks' and crystalline oxides' values were calculated beforehand in the DFT code, with the same PAW files. A threshold shift is the vacuum step of a blank, which is the same stack with a layer of HfO₂, less this stack's.", "check_against_measurements": "This method missed its check: for six elements, differences between mean shifts were 0.32 V off, where 0.25 was allowed and predicting no change gives 0.44. That supports a large change's direction, and not its size. The other quantities are unchecked. No measured shift was compared for Ge. No measured shift was compared for Mo.", "limits": "There is no silicon channel, gate metal or fixed charge, and the layer was put at the interface by hand. The potentials have no explicit long-range electrostatics. PET-MAD's energies favour large dipoles more than r²SCAN's do, so it probably exaggerates differences between layers. The slab's free faces can set its gap. The melt's height is fixed by an assumed volume for each oxide, which the added thickness mostly repeats.", "note": "This is one small glass. Its step scatters from glass to glass by 0.6 to 1.2 V, depending on the layer, so only the mean of many is a prediction. A state's shares are as the DFT code divides it among the atoms, and another division would give other shares.", "zero_of_the_shifts": "The blank only adds HfO₂ to HfO₂, which should shift nothing, yet its vacuum step lies 0.26 ± 0.05 V from that of the stack with no layer, for an unknown cause. So the zero of these shifts is unsure by about that much, and those from the blank were mostly more negative than the measured ones.", "threshold_shift_of_all_cells_V": {"mean": -0.362, "standard_error": 0.067, "cells": 127, "mean_from_the_stack_with_no_layer": -0.097}, "r2SCAN": {"vacuum_step_hafnia_less_silica_eV": -1.351, "slab_gap_eV": 2.686, "highest_filled_state_shares": {"O": 0.95, "Si": 0.0, "Hf": 0.05, "Mo": 0.0, "Ge": 0.0}, "lowest_empty_state_shares": {"O": 0.4, "Si": 0.01, "Hf": 0.01, "Mo": 0.56, "Ge": 0.02}, "threshold_shift_V": 0.385, "largest_force_left_eV_per_angstrom": 0.073, "dopants": {"Ge": {"effective_coordination_number": 4.18, "oxygen_bond_angstrom": 1.761, "share_of_its_oxygens_on_Si": 0.47, "share_of_its_oxygens_on_Hf": 0.07}, "Mo": {"effective_coordination_number": 4.03, "oxygen_bond_angstrom": 1.784, "share_of_its_oxygens_on_Si": 0.18, "share_of_its_oxygens_on_Hf": 0.35}}, "Si_O_Si_bridges": 43, "oxygens_on_one_Si": 10, "O_O_bonds": 0}, "HSE06_on_that_structure": {"vacuum_step_hafnia_less_silica_eV": -1.432, "slab_gap_eV": 3.782}, "structure_from_the_learned_potentials": {"cell_angstrom": [10.5, 10.5, 30.0], "elements": "O Si Si Si O O O Si O O O O O O O Si O O Si Si O O Si O O Si O O Si O Si O Si O Si O O O Si O O O O O Si Si O O O Si O O O O Si O O Si O O O O O Si O Si O Si Si Si O O O O Hf O O O Hf Hf O Hf O Hf Hf O O Hf O O O O Hf O O O O Hf Hf O O O Hf O O Hf O O O O Hf O Hf Hf O O Hf Hf Hf O O O O O O O O O Hf O O Hf Hf Hf Hf O O O O Hf O O O O O O Mo Ge O O O Mo Ge O O O O O Mo O Ge O O O O O O O Mo O O Ge", "tags": "0001010110010101001110110111000101111000000100001001010101111010110001011212121111122222121211121222222211212221121212112122121111212212112221111111111111111111111111111111", "positions_angstrom": [[7.743, 0.365, 5.616], [9.655, 6.299, 8.235], [7.18, 1.645, 6.491], [7.671, 6.229, 10.48], [1.966, 5.513, 5.818], [2.872, 4.055, 9.744], [10.245, 7.582, 7.45], [2.743, 9.328, 10.296], [2.224, 0.295, 10.829], [6.762, 8.245, 5.422], [7.498, 1.3, 8.069], [10.036, 0.809, 10.849], [8.402, 5.485, 7.584], [4.325, 8.971, 10.444], [0.429, 5.288, 8.157], [9.189, 1.748, 11.888], [3.124, 0.401, 6.843], [3.268, 7.054, 7.581], [9.572, 8.09, 13.102], [2.273, 3.697, 11.172], [6.92, 4.814, 9.972], [9.973, 4.476, 5.865], [7.291, 4.069, 11.407], [4.969, 7.434, 12.476], [5.882, 6.712, 7.409], [0.892, 5.799, 13.034], [6.669, 7.507, 10.486], [7.287, 10.157, 10.18], [1.796, 0.036, 7.713], [5.55, 1.588, 6.292], [4.544, 6.226, 8.167], [1.97, 8.209, 11.186], [3.195, 3.532, 8.259], [9.045, 6.635, 9.706], [0.058, 3.148, 14.402], [10.0, 2.345, 13.152], [0.341, 4.713, 14.126], [1.057, 1.199, 8.607], [6.973, 10.341, 8.618], [4.412, 6.795, 5.282], [4.245, 4.676, 7.785], [9.366, 8.758, 5.431], [4.045, 2.17, 8.368], [3.206, 9.53, 13.342], [7.913, 9.271, 6.011], [8.308, 4.665, 6.187], [7.144, 5.593, 5.384], [2.264, 9.379, 8.758], [3.333, 2.878, 12.108], [2.872, 6.86, 6.003], [5.365, 10.351, 8.26], [4.499, 6.463, 9.785], [7.734, 9.245, 7.66], [6.676, 8.974, 14.726], [6.051, 6.814, 5.797], [1.076, 2.683, 10.848], [7.751, 3.126, 6.161], [7.424, 9.959, 11.787], [8.376, 8.695, 12.187], [4.367, 7.865, 14.953], [10.215, 6.739, 12.439], [1.903, 3.441, 7.247], [7.866, 5.519, 11.983], [0.908, 4.65, 6.724], [1.626, 4.987, 11.863], [5.069, 7.566, 10.844], [0.64, 10.018, 6.742], [0.274, 8.526, 6.25], [4.538, 0.976, 7.41], [0.994, 1.199, 10.245], [1.712, 7.989, 5.613], [8.078, 0.757, 12.477], [7.071, 2.466, 14.87], [2.282, 5.846, 22.896], [10.048, 2.365, 20.527], [10.256, 2.35, 22.69], [2.493, 3.756, 17.016], [2.283, 9.346, 22.899], [4.753, 2.371, 20.632], [4.828, 5.855, 20.615], [2.838, 1.058, 16.834], [10.043, 5.858, 20.483], [1.086, 5.877, 19.137], [3.749, 9.345, 24.296], [6.413, 0.602, 23.195], [7.529, 2.353, 22.897], [5.001, 5.851, 22.712], [6.413, 7.6, 23.195], [7.593, 0.934, 17.137], [5.044, 0.599, 24.669], [6.177, 5.731, 19.127], [7.859, 4.102, 24.713], [10.116, 9.361, 20.637], [3.599, 4.196, 20.757], [0.909, 4.077, 20.975], [7.526, 9.351, 22.9], [6.642, 6.216, 14.632], [3.749, 2.344, 24.297], [9.006, 2.35, 24.277], [10.298, 7.6, 24.644], [7.858, 0.603, 24.712], [10.254, 5.849, 22.69], [3.748, 5.845, 24.294], [5.001, 9.35, 22.713], [0.864, 7.625, 21.032], [2.292, 0.632, 19.416], [2.601, 7.594, 24.713], [8.906, 0.454, 20.479], [2.601, 4.095, 24.712], [5.044, 7.596, 24.67], [1.169, 0.595, 23.178], [6.153, 4.09, 21.085], [2.093, 7.772, 19.288], [1.169, 4.095, 23.175], [3.607, 7.51, 20.612], [2.6, 0.595, 24.718], [7.473, 4.096, 19.417], [9.006, 5.849, 24.277], [2.172, 4.025, 19.307], [0.933, 2.344, 19.061], [10.299, 4.097, 24.645], [8.921, 4.108, 20.886], [10.296, 0.6, 24.645], [5.044, 4.099, 24.671], [8.896, 7.854, 20.2], [5.002, 2.352, 22.714], [6.153, 0.629, 21.024], [6.521, 9.393, 19.15], [4.906, 9.327, 20.532], [6.121, 7.574, 21.008], [2.284, 2.344, 22.899], [7.323, 7.402, 18.902], [1.168, 7.596, 23.175], [9.005, 9.349, 24.277], [7.322, 0.789, 19.243], [7.528, 5.85, 22.898], [3.628, 5.648, 18.62], [7.304, 3.885, 17.207], [7.859, 7.6, 24.712], [6.413, 4.101, 23.196], [10.254, 9.35, 22.69], [3.44, 9.439, 19.055], [3.66, 0.584, 20.902], [0.943, 0.633, 21.039], [8.677, 5.722, 18.994], [7.872, 7.595, 17.025], [3.963, 6.626, 17.091], [4.98, 6.431, 14.072], [5.293, 7.595, 17.597], [2.442, 7.555, 17.192], [9.09, 7.673, 14.579], [2.888, 2.491, 15.898], [7.536, 7.567, 15.341], [6.108, 2.397, 19.144], [6.144, 3.311, 12.281], [4.27, 5.535, 15.73], [0.881, 9.422, 19.068], [0.315, 9.154, 13.252], [5.008, 9.467, 14.007], [3.404, 2.331, 19.109], [4.618, 3.473, 13.109], [4.321, 2.815, 14.752], [8.669, 2.439, 19.017], [4.83, 0.297, 14.994], [1.503, 2.414, 14.733], [5.92, 9.962, 12.434], [9.689, 2.908, 15.751], [1.944, 6.871, 13.699], [7.922, 2.507, 16.315], [4.242, 5.144, 13.178], [8.467, 2.994, 11.159], [1.899, 8.465, 12.93]]}, "structure_after_r2SCAN": {"cell_angstrom": [10.5, 10.5, 30.0], "elements": "O Si Si Si O O O Si O O O O O O O Si O O Si Si O O Si O O Si O O Si O Si O Si O Si O O O Si O O O O O Si Si O O O Si O O O O Si O O Si O O O O O Si O Si O Si Si Si O O O O Hf O O O Hf Hf O Hf O Hf Hf O O Hf O O O O Hf O O O O Hf Hf O O O Hf O O Hf O O O O Hf O Hf Hf O O Hf Hf Hf O O O O O O O O O Hf O O Hf Hf Hf Hf O O O O Hf O O O O O O Mo Ge O O O Mo Ge O O O O O Mo O Ge O O O O O O O Mo O O Ge", "tags": "0001010110010101001110110111000101111000000100001001010101111010110001011212121111122222121211121222222211212221121212112122121111212212112221111111111111111111111111111111", "positions_angstrom": [[7.743, 0.365, 5.616], [9.655, 6.299, 8.235], [7.18, 1.645, 6.491], [7.645, 6.164, 10.418], [1.966, 5.513, 5.818], [2.861, 4.082, 9.726], [10.245, 7.582, 7.45], [2.792, 9.363, 10.272], [2.283, 0.335, 10.807], [6.762, 8.245, 5.422], [7.498, 1.3, 8.069], [10.08, 0.783, 10.849], [8.402, 5.485, 7.584], [4.371, 9.001, 10.384], [0.429, 5.288, 8.157], [9.183, 1.774, 11.787], [3.124, 0.401, 6.843], [3.268, 7.054, 7.581], [9.57, 8.212, 13.038], [2.228, 3.757, 11.143], [6.891, 4.789, 9.814], [9.973, 4.476, 5.865], [7.241, 3.959, 11.204], [4.983, 7.564, 12.439], [5.882, 6.712, 7.409], [0.855, 5.896, 12.96], [6.683, 7.465, 10.458], [7.277, 10.176, 10.177], [1.796, 0.036, 7.713], [5.55, 1.588, 6.292], [4.544, 6.226, 8.167], [2.033, 8.236, 11.155], [3.195, 3.532, 8.259], [9.046, 6.604, 9.709], [0.037, 3.254, 14.275], [9.933, 2.516, 13.012], [0.333, 4.819, 14.064], [1.057, 1.199, 8.607], [6.973, 10.341, 8.618], [4.412, 6.795, 5.282], [4.245, 4.676, 7.785], [9.366, 8.758, 5.431], [4.045, 2.17, 8.368], [3.174, 9.626, 13.335], [7.913, 9.271, 6.011], [8.308, 4.665, 6.187], [7.144, 5.593, 5.384], [2.264, 9.379, 8.758], [3.265, 2.982, 12.123], [2.872, 6.86, 6.003], [5.365, 10.351, 8.26], [4.489, 6.473, 9.781], [7.734, 9.245, 7.66], [6.658, 9.175, 14.701], [6.051, 6.814, 5.797], [1.064, 2.707, 10.816], [7.751, 3.126, 6.161], [7.386, 10.04, 11.788], [8.305, 8.757, 12.187], [4.403, 7.952, 14.859], [10.152, 6.823, 12.399], [1.903, 3.441, 7.247], [7.818, 5.369, 11.879], [0.908, 4.65, 6.724], [1.574, 5.069, 11.788], [5.085, 7.59, 10.807], [0.64, 10.018, 6.742], [0.274, 8.526, 6.25], [4.538, 0.976, 7.41], [1.023, 1.21, 10.241], [1.712, 7.989, 5.613], [8.095, 0.813, 12.467], [7.029, 2.908, 14.635], [2.398, 6.189, 22.658], [10.147, 2.682, 20.276], [10.371, 2.694, 22.451], [2.455, 3.995, 16.743], [2.399, 9.69, 22.661], [4.851, 2.717, 20.401], [4.918, 6.168, 20.386], [2.765, 1.274, 16.798], [10.172, 6.19, 20.259], [1.192, 6.212, 18.902], [3.865, 9.688, 24.058], [6.529, 0.945, 22.956], [7.644, 2.696, 22.659], [5.116, 6.194, 22.474], [6.529, 7.943, 22.957], [7.48, 1.292, 16.898], [5.16, 0.942, 24.431], [6.275, 6.061, 18.919], [7.975, 4.445, 24.475], [10.251, 9.705, 20.401], [3.691, 4.527, 20.558], [1.02, 4.415, 20.742], [7.642, 9.695, 22.661], [6.767, 6.431, 14.572], [3.864, 2.688, 24.058], [9.121, 2.694, 24.039], [10.414, 7.944, 24.406], [7.973, 0.946, 24.474], [10.37, 6.193, 22.451], [3.863, 6.188, 24.056], [5.116, 9.694, 22.475], [1.004, 7.973, 20.788], [2.401, 0.973, 19.137], [2.716, 7.938, 24.475], [9.019, 0.767, 20.195], [2.717, 4.439, 24.474], [5.16, 7.94, 24.432], [1.285, 0.939, 22.939], [6.262, 4.429, 20.857], [2.207, 8.123, 19.023], [1.284, 4.438, 22.936], [3.729, 7.831, 20.339], [2.716, 0.938, 24.479], [7.582, 4.433, 19.194], [9.121, 6.192, 24.039], [2.272, 4.365, 19.086], [1.025, 2.687, 18.824], [10.415, 4.44, 24.407], [9.041, 4.422, 20.648], [10.412, 0.943, 24.407], [5.16, 4.442, 24.432], [9.019, 8.184, 20.045], [5.117, 2.695, 22.475], [6.267, 0.978, 20.793], [6.588, 9.73, 18.931], [4.996, 9.669, 20.291], [6.236, 7.91, 20.772], [2.399, 2.687, 22.66], [7.42, 7.738, 18.808], [1.284, 7.94, 22.936], [9.12, 9.693, 24.039], [7.398, 1.122, 19.012], [7.643, 6.194, 22.66], [3.734, 5.885, 18.364], [7.36, 4.266, 17.002], [7.974, 7.943, 24.473], [6.529, 4.444, 22.957], [10.37, 9.693, 22.451], [3.547, 9.767, 18.81], [3.775, 0.923, 20.63], [1.055, 0.969, 20.793], [8.778, 6.069, 18.811], [7.97, 7.967, 16.947], [4.035, 6.866, 16.823], [5.1, 6.509, 13.979], [5.339, 7.834, 17.362], [2.526, 7.811, 16.957], [9.164, 7.902, 14.558], [2.843, 2.642, 15.752], [7.597, 7.808, 15.287], [6.204, 2.742, 18.928], [6.079, 3.127, 11.991], [4.342, 5.655, 15.516], [0.989, 9.759, 18.81], [0.324, 9.262, 13.1], [4.982, 9.602, 13.979], [3.511, 2.695, 18.869], [4.682, 3.497, 12.976], [4.298, 2.941, 14.645], [8.755, 2.758, 18.762], [4.74, 0.428, 14.965], [1.471, 2.485, 14.578], [5.874, 10.108, 12.402], [9.672, 3.027, 15.621], [1.924, 6.943, 13.631], [7.864, 2.851, 16.1], [4.604, 5.203, 12.935], [8.43, 2.905, 10.914], [1.906, 8.542, 12.878]]}, "run_times": ["melt and quench of 2 cells with the learned potential PET-MAD, 64 runs (172 atoms): 2,213 to 8,244 s each on 4 vCPUs (AMD EPYC, Intel Xeon).", "r²SCAN relaxation, 128 runs (172 atoms): 115 to 1,035 s each on 16 vCPUs (AMD EPYC, Intel Xeon).", "HSE06 single point, 4 runs (172 atoms): 483 to 725 s each on 16 vCPUs (AMD EPYC, Intel Xeon)."]}